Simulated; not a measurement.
{"material": "amorphous Ge₄₄Se₂₈Te₂₈", "family": "infrared chalcogenide glasses", "design": {"base": "Ge", "second": "Te", "second_percent": 28, "third": "Se", "third_percent": 28, "fourth": null, "fourth_percent": 0}, "nominal_atomic_percent": {"Ge": 44.0, "Se": 28.0, "Te": 28.0}, "method": "A learned potential (a NEP) cooled 6 melts of about 100 atoms (starting temperature 1200 K) at 0.7 K/ps, under 0.3 GPa, and another, PET-MAD, annealed them. r²SCAN+rVV10 then relaxed each glass's atoms and volume at 0 K. The melts were cooled under a load, which was chosen to bring six trial glasses near their measured densities. So fast a quench leaves more disorder than a real glass has, and the composition may really crystallise or unmix. The cells were relaxed in r²SCAN+rVV10 at one k-point, without spin, first by VASP and then more tightly by our DFT code, which moved a cell's atoms by up to 0.09 Å. The density, the neighbours, the spectrum and HSE06's levels are our DFT code's, of the cells as it left them. The moduli, the formation energy and any dielectric constant are VASP's, of the cells as VASP had left them. A cell counts as relaxed if no force is over 0.15 eV/Å. A learned potential proposes how the ions follow a strain or a field, and directions in which it slides are pinned. That can leave one cell's modulus a fifth too high. The moduli are Voigt's averages, an upper bound. Neighbours are counted within 0.4 Å of the sum of their covalent radii but not across four-membered rings, and their means are over the atoms. The mean bond length averages each kind of bond's median. The formation energy is from the elements' crystals and molecules, whose runs had their own cutoff and k-meshes, with no correction. The electrons' responses are plain r²SCAN's. The spectrum is our DFT code's, of independent electrons on a 2×2×2 mesh, with the empty bands raised by HSE06's shift. Tauc's line is fitted where α is 100,000 to 400,000 per cm. The index is at 1550 nm, from that spectrum alone. The index leaves out the defects' absorption, below the Tauc gap or under 0.25 eV in r²SCAN. A nearly gapless cell's index can be a fifth from the others'. In plain r²SCAN the mean gap of the cells is 0.45 eV at Γ, but 0.26 eV on the spectrum's mesh, so a gap at Γ can overstate a cell's band gap.", "check_against_measurements": {"summary": "Against measurements on chalcogenide films and glasses, this method's mean error, and its root-mean-square error in a change, were: density 3% low and 4% (32 cases, and 1 with no value); Young's modulus 14% low and 20% (32 cases); index 7% high and 11% (18 cases); dielectric constant κ 4% high and 24% (8 cases, and 2 with no value); Tauc gap 22% low and 29% (27 cases). Over amorphous materials of all sorts, they were 1% high and 2% for 50 bond lengths, and 1% high and 13% for 53 coordination numbers. Between like materials the Tauc gap did no better than predicting no change. There were too few cases to judge dielectric constant κ. No formation energy or thermal conductivity was compared. The check didn't have our DFT code's relaxation, spectra and levels, so the errors with those are untested.", "properties": {"density": {"bar": "met", "least_change_taken_as_resolved": "10%"}, "Young's modulus": {"bar": "missed, with an error in a change of 20%, against a bar of 13% and 44% for predicting no change", "least_change_taken_as_resolved": "22%"}, "refractive index": {"bar": "missed, with an error in a change of 11%, against a bar of 3.5% and 22% for predicting no change", "least_change_taken_as_resolved": "13%"}, "mean bond length": {"bar": "missed, with an error in a change of 2.7% among films, against a bar of 2% and 22% for predicting no change", "least_change_taken_as_resolved": "4%"}, "mean coordination number": {"bar": "missed, with an error in a change of 13% (15% among films), against a bar of 10% and 69% for predicting no change", "least_change_taken_as_resolved": "17%"}}, "failed": {"Tauc gap, between like materials": "an error in a change of 29%, against a bar of 9% and 24% for predicting no change"}}, "density_g_per_cm3": {"mean": 5.137, "standard_error": 0.038, "cells": 6}, "youngs_modulus_gpa": null, "refractive_index": {"mean": 3.997, "standard_error": 0.053, "cells": 6}, "static_dielectric_constant": {"mean": 24.103, "standard_error": 0.299, "cells": 3}, "tauc_gap_ev": {"mean": 0.576, "standard_error": 0.028, "cells": 6}, "mean_coordination": {"mean": 2.867, "standard_error": 0.008, "cells": 6}, "mean_bond_length_angstrom": {"mean": 2.588, "standard_error": 0.008, "cells": 6}, "formation_energy_ev_per_atom": {"mean": -0.046, "standard_error": 0.002, "cells": 6}, "reuss_lower_bound_on_youngs_modulus_gpa": null, "neighbours": {"Ge": {"Ge": {"number": 0.553, "median_distance_angstrom": 2.552}, "Se": {"number": 1.477, "median_distance_angstrom": 2.46}, "Te": {"number": 1.458, "median_distance_angstrom": 2.717}}, "Se": {"Ge": {"number": 2.321, "median_distance_angstrom": 2.46}}, "Te": {"Ge": {"number": 2.292, "median_distance_angstrom": 2.717}, "Te": {"number": 0.143, "median_distance_angstrom": 2.809}}}, "spectrum": {"note": "Near and below the gap it includes the defect states that so fast a quench leaves. There one cell's transition can dominate, and so coarse a mesh can exaggerate it. Points that those lowest transitions dominate are left out.", "photon_energy_ev": [0.1, 1.1, 1.6, 2.1, 2.6, 3.1, 3.6], "epsilon_2": [0.0, 4.834, 8.592, 10.213, 11.618, 12.823, 13.168]}, "each_cells_hse06_gap_between_levels_at_gamma_ev": [0.866, 0.843, 0.397, 0.63, 0.903, 0.553], "hse06_shift_of_the_spectrum_ev": 0.311, "each_cells_refractive_index": [4.027, 3.808, 4.211, 4.004, 4.021, 3.929], "notes_on_the_results": {"why_null": "Values of youngs_modulus_gpa and reuss_lower_bound_on_youngs_modulus_gpa that aren't known to be sound are left out.", "remarks": ["Cell 3 gave no response to a field. As VASP had left it, its gap in r²SCAN is under 0.25 eV, which is too narrow for a finite field.", "HSE06's highest filled and lowest empty levels at Γ may be a defect's.", "HSE06's shift is how much further apart it puts the six levels on each side of the gap, on average, than r²SCAN does.", "Tauc's line is fitted to the cells' mean r²SCAN spectrum of independent electrons, raised by HSE06's shift, where α is 100,000 to 400,000 cm⁻¹.", "The cells that have a spectrum have a mean density of 5.137 g/cm³.", "These cells' mean spectrum absorbs at the index's wavelength (α is about 30,000 cm⁻¹), so that figure is the real part."]}, "run_times": ["melt and quench on a learned NEP in LAMMPS, and an anneal on PET-MAD-S 1.6, 6 runs (100 atoms): 784 to 940 s each on 4 vCPUs (Intel Xeon).", "r²SCAN+rVV10 relaxation in our DFT code, 6 runs (100 atoms): 81 to 97 s each on 8 vCPUs (AMD EPYC).", "r²SCAN optical spectrum and HSE06 levels in our DFT code, 6 runs (100 atoms): 116 to 448 s each on 16 vCPUs (AMD EPYC, Intel Xeon)."]}